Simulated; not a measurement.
{"formula": "CsAsP2Se7", "space_group": "C2", "property": "band gap", "method": {"name": "HSE06, without phonons or spin–orbit coupling, but for the values that name the coupling", "program": "dft", "known_error": "In our tests on 150 semiconductors to which it gave 1 to 4 eV, HSE06 missed the measured gap by 0.3 eV on average, and was up to about 1 eV too narrow in ionic ones."}, "notes": ["HSE06's band edges were sought on its k-mesh, at points where the ground state's bands lie at or near their edges, and where its own levels pointed to a narrower gap. So a place that symmetry doesn't fix is usually taken from those bands, and is only rough.", "Coordinates of k are in the reciprocal axes of the conventional cell."], "values": {"band_gap_eV": 1.99, "gap_type": "indirect", "valence_top_at": "near k = (0.61, 0, 0.2)", "conduction_bottom_at": "Γ", "least_direct_gap_eV": 2.3, "least_direct_gap_at": "Γ", "band_gap_with_spin_orbit_eV": 1.96}, "structure": {"cell": {"a": 9.218, "b": 10.215, "c": 6.884, "beta": 98.53}, "sites": [["Cs", "2a", 0, 0, 0], ["As", "2b", 0, 0.5973, 0.5], ["P", "4c", 0.1963, 0.2436, 0.5844], ["Se", "2b", 0, 0.105, 0.5], ["Se", "4c", 0.1342, 0.4112, 0.7478], ["Se", "4c", 0.1581, 0.6225, 0.2068], ["Se", "4c", 0.1967, 0.7722, 0.6754]], "relaxed_in": "r²SCAN+rVV10", "starting_structure": "a calculated one from the Open Quantum Materials Database"}, "ground_state": {"method": "r²SCAN+rVV10", "program": "dft", "energy_above_hull_meV_per_atom": 4, "band_gap_eV": 1.54, "magnetic_order": "none"}, "notes_on_the_results": {"notes": ["The gap with spin–orbit coupling is HSE06's, less the 0.03 eV that the coupling takes from the gap in r²SCAN on this structure."]}, "run_times": {"this_property": ["HSE06 single point with band energies (11 atoms, 45 k-points, bands at 8 k-points): 58 s on 16 vCPUs (Intel Xeon).", "r²SCAN single point, 2 runs (11 atoms): 10 s (36 k-points) and 38 s (128 k-points) on 4 vCPUs (Intel Xeon).", "r²SCAN single point with band energies (11 atoms, 36 k-points, bands at 73 k-points): 8 s on 16 vCPUs (AMD EPYC).", "r²SCAN single point with band energies, 2 runs (11 atoms, 36 k-points): 13 s (bands at 11 k-points) and 18 s (bands at 22 k-points) on 4 vCPUs (Intel Xeon).", "r²SCAN+SOC single point with band energies (11 atoms, 36 k-points, with a search for the band edges over many further k-points): 64 s on 16 vCPUs (Intel Xeon).", "Together these used 40 vCPU-minutes.", "Of these, the runs added for a study of the band edges with spin–orbit coupling (methods run: r²SCAN, r²SCAN+SOC) used 24 vCPU-minutes.", "A calculation may also rest on runs that weren't added for it."]}}